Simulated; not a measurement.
{"material": "amorphous SiO₂/largely crystalline HfO₂ with an oxide layer of 75% Zr and 25% Nd", "family": "dipole layers between amorphous silica and largely crystalline hafnia", "design": {"dopant": "Zr", "codopant": "Nd", "share": 25}, "added_cations_1e14_per_cm2": {"Nd": 1.81, "Zr": 5.44}, "method": "Learned potentials made this structure. NEP89 quenched the two films, and PET-MAD relaxed them, and then, with every mass set to 25 u, melted the middle of the stack at 5000 K, held it at 3200 K for 4.5 ps, cooled it to 1400 K in 9 ps and then to 100 K, and relaxed it. r²SCAN in our DFT code at 500 eV (PAW, Γ point, dipole correction) then relaxed it for up to 12 steps, towards 0.12 eV/Å. Atoms tagged 0 stayed where the potentials put them, and those tagged 2 moved as one body. The undoped stacks' and crystalline oxides' values were calculated beforehand in our DFT code, with the same PAW files. A threshold shift is the vacuum step of a blank, which is the same stack with a layer of HfO₂, less this stack's. The learned potential is poor for open 4f shells, so it melted La in place of Nd, and only the DFT relaxation tells the two apart. There Nd is trivalent, with its 4f electrons held in the core, so their levels are left out of the gap.", "check_against_measurements": "This method missed its check: for six elements, differences between mean shifts were 0.32 V off, where 0.25 was allowed and predicting no change gives 0.44. That supports a large change's direction, and not its size. The other quantities are unchecked. No measured shift was compared for Nd. No measured shift was compared for Zr.", "limits": "There is no silicon channel, gate metal or fixed charge, and the layer was put at the interface by hand. The potentials have no explicit long-range electrostatics. PET-MAD's energies favour large dipoles more than r²SCAN's do, so it probably exaggerates differences between layers. The slab's free faces can set its gap. The melt's height is fixed by an assumed volume for each oxide, which the added thickness mostly repeats.", "note": "This is one small glass. Its step scatters from glass to glass by 0.6 to 1.2 V, depending on the layer, so only the mean of many is a prediction. A state's shares are as our DFT code divides it among the atoms, and another division would give other shares.", "caution": "Some of these results are doubtful; see the notes after them.", "zero_of_the_shifts": "The blank only adds HfO₂ to HfO₂, which should shift nothing, yet its vacuum step lies 0.26 ± 0.05 V from that of the stack with no layer, for an unknown cause. So the zero of these shifts is unsure by about that much, and those from the blank were mostly more negative than the measured ones. This layer's mean shift is negative from the blank and positive from the stack with no layer, so the calculation doesn't show which way it moves a threshold.", "threshold_shift_of_all_cells_V": {"mean": -0.208, "standard_error": 0.073, "cells": 128, "mean_from_the_stack_with_no_layer": 0.056}, "r2SCAN": {"vacuum_step_hafnia_less_silica_eV": -0.885, "slab_gap_eV": 4.363, "highest_filled_state_shares": {"O": 0.96, "Si": 0.0, "Hf": 0.04, "Nd": 0.0, "Zr": 0.01}, "lowest_empty_state_shares": {"O": 0.32, "Si": 0.01, "Hf": 0.06, "Nd": 0.01, "Zr": 0.6}, "threshold_shift_V": -0.17, "largest_force_left_eV_per_angstrom": 0.072, "dopants": {"Nd": {"effective_coordination_number": 6.86, "oxygen_bond_angstrom": 2.44, "share_of_its_oxygens_on_Si": 0.29, "share_of_its_oxygens_on_Hf": 0.64}, "Zr": {"effective_coordination_number": 5.28, "oxygen_bond_angstrom": 2.072, "share_of_its_oxygens_on_Si": 0.25, "share_of_its_oxygens_on_Hf": 0.58}}, "Si_O_Si_bridges": 43, "oxygens_on_one_Si": 10, "O_O_bonds": 0}, "structure_from_the_learned_potentials": {"cell_angstrom": [10.5, 10.5, 29.0], "elements": "O Si O O O Si Si Si Si O O Si O O Si O O Si O O O Si O O O O O Si Si Si O O O O O Si O Si O Si O O O Si Si O O O Si Si O O Si O Si O O O O O O Si O O Si O O O O O O Si Hf O O Hf O Hf O Hf O O Hf O Hf O O O O O Hf Hf Hf O O Hf O O O Hf O Hf O Hf O O O O Hf Hf Hf Hf O Hf O O O Hf O O O O O Hf O Hf O O O O Hf O O O O Hf O O O O O Hf O O O O O O Nd O Zr Nd O O Zr O Zr O Zr O Zr O O O Zr O O", "tags": "00010110100001111010110111100011010001011100000110011110100001100101011122221121112222111111222122112222111122111222211221212211111221112122221111111111111111111111111", "positions_angstrom": [[9.705, 2.914, 5.105], [5.353, 4.503, 6.516], [2.316, 9.972, 5.63], [6.165, 3.4, 10.396], [0.91, 6.389, 7.446], [8.04, 8.506, 11.703], [5.309, 9.721, 11.191], [0.956, 6.766, 5.847], [6.195, 5.523, 15.183], [6.154, 0.969, 7.712], [7.594, 1.298, 5.543], [10.492, 2.656, 8.256], [0.578, 3.699, 7.16], [8.08, 8.328, 10.094], [5.149, 2.272, 11.06], [2.076, 7.4, 9.91], [2.375, 10.036, 9.812], [9.18, 1.547, 5.882], [5.516, 9.847, 9.61], [6.654, 5.392, 6.137], [4.54, 2.982, 12.389], [2.424, 8.723, 10.763], [1.204, 1.643, 8.634], [1.245, 8.913, 11.893], [6.496, 9.004, 12.07], [5.548, 0.787, 11.744], [0.152, 5.146, 11.69], [7.882, 5.614, 7.142], [3.874, 9.891, 6.167], [2.011, 6.292, 8.632], [6.514, 4.429, 16.325], [6.675, 6.048, 9.966], [5.508, 2.968, 5.999], [5.486, 4.916, 13.883], [10.183, 0.298, 5.532], [0.75, 9.684, 6.095], [4.953, 0.424, 5.464], [8.04, 6.865, 9.421], [9.308, 1.839, 7.48], [5.042, 3.327, 13.938], [10.433, 0.028, 10.258], [6.339, 2.442, 14.42], [0.666, 5.363, 5.023], [6.073, 1.426, 6.146], [3.725, 6.947, 6.329], [9.153, 5.271, 6.298], [5.13, 4.514, 8.137], [1.526, 4.998, 9.449], [0.013, 4.914, 10.124], [10.303, 4.247, 5.839], [4.221, 5.457, 5.872], [10.001, 3.452, 9.586], [1.05, 0.092, 9.063], [9.07, 9.643, 12.232], [6.336, 4.58, 9.283], [3.804, 10.355, 7.731], [0.602, 0.697, 12.927], [2.442, 7.147, 5.393], [4.506, 8.368, 6.092], [0.769, 9.697, 7.729], [0.193, 8.203, 5.63], [4.483, 7.927, 16.434], [7.54, 6.345, 14.816], [7.91, 7.113, 7.793], [4.909, 0.551, 8.68], [5.51, 2.931, 18.032], [7.689, 4.542, 8.363], [4.39, 1.733, 9.694], [3.37, 6.848, 7.925], [3.91, 8.921, 11.492], [9.449, 6.075, 9.648], [0.096, 10.122, 11.846], [0.84, 6.56, 23.538], [0.832, 2.558, 21.97], [0.84, 5.083, 22.154], [4.338, 1.306, 23.55], [0.496, 4.04, 18.609], [2.378, 4.854, 18.471], [2.59, 5.409, 23.97], [0.716, 7.731, 19.84], [2.637, 3.792, 20.318], [4.27, 5.628, 18.493], [6.088, 3.969, 22.444], [6.09, 0.158, 23.977], [0.837, 1.303, 23.55], [7.836, 10.336, 22.156], [6.075, 1.224, 20.185], [0.498, 0.925, 18.721], [1.004, 8.76, 18.121], [6.084, 3.825, 20.293], [6.17, 4.971, 18.497], [4.277, 2.334, 19.777], [7.839, 6.559, 23.541], [4.335, 7.807, 21.963], [0.838, 10.338, 22.149], [6.184, 10.403, 18.674], [2.587, 2.6, 23.925], [7.834, 2.559, 21.965], [3.031, 7.843, 15.799], [1.014, 7.534, 15.911], [6.091, 7.849, 23.918], [7.838, 1.308, 23.549], [4.339, 10.334, 22.162], [2.588, 3.967, 22.449], [7.627, 8.948, 18.1], [5.657, 8.848, 15.802], [0.461, 6.49, 14.355], [6.126, 6.484, 19.983], [6.088, 9.221, 22.446], [9.587, 9.224, 22.435], [7.568, 7.798, 16.269], [0.901, 2.515, 19.865], [2.466, 0.391, 16.729], [4.339, 6.554, 23.545], [2.582, 7.852, 23.915], [9.581, 2.603, 23.926], [7.834, 7.809, 21.956], [9.621, 5.37, 17.717], [8.016, 3.84, 18.355], [9.589, 5.414, 23.968], [4.338, 5.083, 22.155], [9.443, 4.116, 16.155], [9.589, 7.854, 23.906], [4.24, 7.352, 19.828], [4.335, 2.555, 21.965], [2.587, 9.22, 22.441], [2.569, 1.244, 20.215], [2.65, 8.932, 20.25], [9.661, 6.454, 19.547], [4.275, 0.598, 18.514], [7.841, 7.672, 19.752], [9.59, 0.159, 23.966], [6.089, 5.408, 23.969], [9.53, 8.915, 20.305], [1.176, 5.988, 17.274], [7.699, 2.525, 19.894], [2.584, 0.157, 23.969], [7.63, 6.353, 17.961], [7.838, 5.086, 22.153], [0.841, 7.808, 21.952], [6.085, 2.6, 23.919], [9.586, 3.971, 22.449], [6.115, 9.015, 20.222], [0.649, 9.445, 15.352], [4.44, 8.341, 18.039], [8.189, 9.366, 15.361], [7.89, 1.165, 18.353], [3.956, 3.223, 15.124], [6.372, 0.064, 14.359], [8.678, 1.494, 15.656], [3.992, 1.757, 16.531], [9.646, 10.207, 17.144], [2.339, 6.446, 19.833], [1.251, 2.117, 15.146], [7.237, 2.556, 16.679], [9.556, 7.313, 16.679], [1.907, 0.351, 14.612], [9.542, 3.117, 20.444], [9.543, 5.769, 13.219], [5.975, 0.898, 16.599], [2.3, 10.361, 18.711], [3.002, 2.934, 18.001], [8.362, 7.098, 12.343], [3.911, 0.55, 14.608], [9.929, 2.793, 14.804], [9.084, 3.868, 13.427], [5.325, 6.512, 16.183]]}, "structure_after_r2SCAN": {"cell_angstrom": [10.5, 10.5, 29.0], "elements": "O Si O O O Si Si Si Si O O Si O O Si O O Si O O O Si O O O O O Si Si Si O O O O O Si O Si O Si O O O Si Si O O O Si Si O O Si O Si O O O O O O Si O O Si O O O O O O Si Hf O O Hf O Hf O Hf O O Hf O Hf O O O O O Hf Hf Hf O O Hf O O O Hf O Hf O Hf O O O O Hf Hf Hf Hf O Hf O O O Hf O O O O O Hf O Hf O O O O Hf O O O O Hf O O O O O Hf O O O O O O Nd O Zr Nd O O Zr O Zr O Zr O Zr O O O Zr O O", "tags": "00010110100001111010110111100011010001011100000110011110100001100101011122221121112222111111222122112222111122111222211221212211111221112122221111111111111111111111111", "positions_angstrom": [[9.705, 2.914, 5.105], [5.353, 4.503, 6.516], [2.316, 9.972, 5.63], [6.143, 3.359, 10.388], [0.91, 6.389, 7.446], [8.02, 8.364, 11.71], [5.325, 9.655, 11.127], [0.956, 6.766, 5.847], [6.067, 5.22, 14.992], [6.154, 0.969, 7.712], [7.594, 1.298, 5.543], [10.492, 2.656, 8.256], [0.578, 3.699, 7.16], [8.072, 8.282, 10.096], [5.133, 2.201, 11.012], [2.026, 7.438, 9.906], [2.359, 10.061, 9.812], [9.18, 1.547, 5.882], [5.517, 9.804, 9.552], [6.654, 5.392, 6.137], [4.348, 2.798, 12.275], [2.408, 8.751, 10.766], [1.204, 1.643, 8.634], [1.285, 9.061, 11.952], [6.461, 8.887, 12.03], [5.605, 0.716, 11.667], [0.069, 5.081, 11.7], [7.882, 5.614, 7.142], [3.874, 9.891, 6.167], [2.011, 6.292, 8.632], [6.355, 4.11, 16.11], [6.681, 6.017, 9.969], [5.508, 2.968, 5.999], [5.336, 4.654, 13.697], [10.183, 0.298, 5.532], [0.75, 9.684, 6.095], [4.953, 0.424, 5.464], [8.054, 6.828, 9.414], [9.308, 1.839, 7.48], [4.858, 3.083, 13.821], [10.393, 0.006, 10.228], [6.151, 2.171, 14.275], [0.666, 5.363, 5.023], [6.073, 1.426, 6.146], [3.725, 6.947, 6.329], [9.153, 5.271, 6.298], [5.13, 4.514, 8.137], [1.537, 5.009, 9.47], [0.01, 4.9, 10.136], [10.303, 4.247, 5.839], [4.221, 5.457, 5.872], [10.001, 3.444, 9.575], [1.036, 0.095, 9.058], [9.031, 9.517, 12.209], [6.334, 4.558, 9.286], [3.804, 10.355, 7.731], [0.306, 0.746, 12.929], [2.442, 7.147, 5.393], [4.506, 8.368, 6.092], [0.769, 9.697, 7.729], [0.193, 8.203, 5.63], [4.306, 7.622, 16.193], [7.432, 5.997, 14.619], [7.91, 7.113, 7.793], [4.909, 0.551, 8.68], [5.3, 2.591, 17.781], [7.689, 4.542, 8.363], [4.349, 1.705, 9.666], [3.37, 6.848, 7.925], [3.912, 8.897, 11.45], [9.477, 6.065, 9.607], [-0.014, 10.123, 11.819], [0.596, 6.171, 23.272], [0.588, 2.168, 21.704], [0.596, 4.694, 21.888], [4.094, 0.917, 23.284], [0.287, 3.691, 18.323], [2.17, 4.529, 18.264], [2.346, 5.02, 23.704], [0.503, 7.33, 19.557], [2.398, 3.441, 20.06], [4.056, 5.312, 18.189], [5.843, 3.58, 22.178], [5.846, -0.232, 23.711], [0.592, 0.914, 23.284], [7.592, 9.947, 21.89], [5.856, 0.861, 19.941], [0.285, 0.601, 18.409], [0.752, 8.452, 17.868], [5.86, 3.46, 20.025], [5.951, 4.631, 18.246], [4.057, 1.968, 19.539], [7.594, 6.17, 23.275], [4.091, 7.417, 21.697], [0.594, 9.949, 21.883], [5.945, 10.042, 18.44], [2.343, 2.21, 23.659], [7.589, 2.17, 21.699], [2.845, 7.484, 15.599], [0.818, 7.289, 15.786], [5.846, 7.46, 23.652], [7.593, 0.918, 23.283], [4.095, 9.945, 21.896], [2.344, 3.578, 22.183], [7.417, 8.608, 17.866], [5.422, 8.557, 15.505], [0.328, 6.172, 14.278], [5.91, 6.112, 19.738], [5.844, 8.832, 22.18], [9.343, 8.834, 22.169], [7.367, 7.517, 16.037], [0.665, 2.165, 19.586], [2.37, -0.038, 16.491], [4.095, 6.164, 23.279], [2.338, 7.463, 23.65], [9.336, 2.214, 23.66], [7.59, 7.42, 21.69], [9.409, 5.02, 17.45], [7.826, 3.474, 18.068], [9.345, 5.025, 23.702], [4.093, 4.694, 21.889], [9.399, 3.91, 15.785], [9.344, 7.465, 23.64], [4.052, 7.014, 19.578], [4.091, 2.166, 21.699], [2.343, 8.831, 22.175], [2.326, 0.897, 19.96], [2.415, 8.576, 19.977], [9.426, 6.079, 19.327], [4.058, 0.262, 18.292], [7.642, 7.292, 19.499], [9.345, -0.23, 23.7], [5.844, 5.018, 23.703], [9.313, 8.539, 20.034], [0.935, 5.789, 17.222], [7.475, 2.165, 19.625], [2.339, -0.232, 23.703], [7.428, 6.007, 17.726], [7.594, 4.697, 21.887], [0.596, 7.419, 21.686], [5.841, 2.211, 23.654], [9.342, 3.582, 22.183], [5.853, 8.634, 19.968], [0.426, 9.178, 15.167], [4.296, 8.039, 17.792], [7.949, 9.098, 15.134], [7.675, 0.792, 18.112], [3.782, 3.005, 14.998], [6.144, -0.188, 14.198], [8.573, 1.216, 15.49], [3.78, 1.464, 16.327], [9.384, 9.872, 16.952], [2.161, 6.085, 19.647], [1.198, 1.805, 15.113], [7.043, 2.204, 16.435], [9.328, 7.057, 16.462], [1.753, 0.042, 14.452], [9.311, 2.762, 20.165], [9.345, 5.455, 13.251], [5.768, 0.564, 16.381], [2.073, 10.019, 18.467], [2.783, 2.59, 17.783], [8.34, 6.947, 12.314], [3.747, 0.321, 14.359], [9.876, 2.402, 14.53], [9.021, 3.495, 13.16], [5.223, 6.239, 15.97]]}, "notes_on_the_results": {"known_limit": "Where our DFT code holds a lanthanide's 4f shell in the core, it uses pslibrary's PAW files with an added f projector. That projector was set by agreement with VASP, so a repeat in VASP isn't wholly independent. "}, "run_times": ["melt and quench of 2 cells with the learned potential PET-MAD, 64 runs (167 atoms): 2,151 to 5,577 s each on 4 vCPUs (AMD EPYC, Intel Xeon).", "r²SCAN relaxation in our DFT code, 128 runs (167 atoms): 138 to 775 s each on 16 vCPUs (AMD EPYC, Intel Xeon).", "HSE06 single point in our DFT code, 4 runs (167 atoms): 468 to 963 s each on 16 vCPUs (AMD EPYC, Intel Xeon)."]}